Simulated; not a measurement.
{"formula": "K3Sr2RuO6", "space_group": "C2/m", "property": "band gap", "method": {"name": "HSE06, without phonons or spin–orbit coupling", "program": "dft", "known_error": "In our one test on a magnet of a 4d or 5d metal HSE06's gap was about 2 eV wider than the measured one, and in 44 magnetic insulators of 3d metals it missed by 0.7 eV on average."}, "notes": ["Whether the gap is direct is judged in the zone of the magnetic cell, which is twice as large as the crystal's primitive cell and folds its bands.", "Excitations within a partly filled d shell can absorb light far below this gap.", "The remaining notes are on the crystal's structure and ground state.", "r²SCAN can choose the wrong magnetic order, or give one to a crystal that really has none."], "caution": "The crystal's structure or ground state is in some doubt; see the notes after the results.", "structure": {"cell": {"a": 6.044, "b": 10.469, "c": 6.413, "beta": 108.45}, "sites": [["K", "2a", 0, 0, 0], ["K", "4g", 0, 0.3376, 0], ["Sr", "4h", 0, 0.167, 0.5], ["Ru", "2d", 0, 0.5, 0.5], ["O", "4i", 0.2881, 0, 0.6866], ["O", "8j", 0.2001, 0.3629, 0.6887]], "relaxed_in": "r²SCAN", "starting_structure": "a calculated one from the Alexandria database"}, "values": {"band_gap_eV": 3.06, "gap_type": "direct", "least_direct_gap_eV": 3.06}, "ground_state": {"method": "r²SCAN", "program": "dft", "energy_above_hull_meV_per_atom": 0, "band_gap_eV": 1.72, "magnetic_order": "antiferromagnetic"}, "notes_on_the_results": {"notes": ["The remaining notes are on the crystal's structure and ground state.", "The ground state leaves out spin–orbit coupling, which is strong on Ru, and can change or remove the moments, and with them the order and any gap."]}, "run_times": {"this_property": ["HSE06 single point with band energies (24 atoms, 24 k-points, bands at 6 k-points, spin-polarised): 48 s on 16 vCPUs (AMD EPYC)."]}}